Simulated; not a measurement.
{"material": "amorphous TeO₂", "defect": "C in place of O", "method": "These results are calculated by density functional theory, in the hybrid HSE06 unless a key names another functional. The film is modelled by 6 periodic cells, with no surface, which were chosen from 8 for a low energy and a wide gap. First the learned potential PET-MAD-S 1.6 quenched them from the melt at about 50 K/ps, with springs to keep hot anions from pairing. r²SCAN then aged each by keeping whichever of over 100 local disturbances lowered it, and r²SCAN+rVV10 relaxed it to zero stress. Plain r²SCAN then relaxed its atoms once more. Each site is a random O atom of a cell. The film only relaxes about the defect, and isn't melted or annealed with it, so an impurity that was there during growth may be bonded otherwise. Our plane-wave PAW DFT code relaxed each charge at fixed volume and spin, first in r²SCAN (500 eV) from distorted starts and from the neighbouring charges' structures, and then in HSE06 (450 eV) from the best of those, at Γ. Spin–orbit coupling and zero-point motion are left out. Charged cells have Kumagai and Oba's correction, and vertical levels that of Gake et al., both in our own code, with the film's dielectric constants from perturbation theory in r²SCAN, at Γ in one to three of its cells.", "known_error": "In our tests, mostly on vacancies, H and main-group guests in oxides and nitrides, a site's thermodynamic level in HSE06 moved by 0.05 eV in VASP at the same structures (root mean square), by 0.2 in a cell four times as large, and by 0.2 with 60% more starts, which moved a mean of six sites by 0.1. Most hardly moved, and a few by 1 eV or more. Those starts moved HSE06's vertical levels by 0.4 eV, and formation energies in both HSE06 and r²SCAN by 0.2, apart from two sites in Si₃N₄. Where we compared them, HSE06's gaps of such cells lay from about 1.5 eV under measured ones (SiO₂ and AlN) to about 1 over (Nb₂O₅), so whether a level near an edge is in a real film's gap isn't settled.", "check_against_measurements": "In HSE06, eleven vertical levels in amorphous oxides were 0.9 eV from measured absorption, photoemission and detrapping energies (root mean square), which misses our bar of 0.6, though an absorption also has the attraction that these leave out. The error in a change was 1.2 eV, against 2.1 for predicting none. HSE06's thermodynamic levels in two silicate glasses failed against redox potentials in melts: under 80% of pairs were in order, and changes were worse than predicting none. A melt compensates each charge and these cells don't, and the errors follow the defect's charge, by about 1 eV for each unit.", "warnings": [], "definitions": "A level is the Fermi level at which two relaxed charges are equal in energy, whatever barrier lies between them. A vertical level keeps the atoms of its first charge, and has no attraction between electron and hole. Each method's edges are its own highest filled and lowest empty levels of the same cell with nothing added. They can be tail states, and they and the film's own traps can lie on the miscoordinated atoms that a fast quench leaves. U is the level at which a charge gains an electron less that at which it loses one. It is given only at sites where every carrier is on or beside the defect, so its mean needn't be the difference of the mean levels. A carrier counts as spread if under about half of it lies in a sphere of 15 atoms' volume. So small a cell can't hold a shallow, hydrogen-like state. A state with no unpaired electron is spin-restricted. Each method has its own state of each charge, which is the lowest that it found, except that one with a spread carrier has to be 0.7 eV lower to count, and one with a carrier trapped elsewhere 0.5 eV. Charges that weren't tried can be lower, as the film itself can trap further carriers. A bond is any contact within 0.45 Å of the covalent radii's sum that no third atom bridges at over 80°. Formation energies have the Fermi level at the method's own valence edge, and exchange atoms with graphite and O₂ molecules. They leave out what the glass itself gained, where undoing the defect shows a gain. An atom's spin or share is that in its Voronoi cell.", "charges_tried": ["+2", "+1", "0", "−1", "−2"], "site": "6 of 6", "place_angstrom": [8.4, 6.03, 1.86], "bonds_of_the_O_that_was_there_in_r2scan": "Te at 1.94, Te at 2.09 Å", "the_host_cells_atoms_by_number_of_bonds_in_r2scan": {"O": {"1": 6, "2": 59, "3": 3}, "Te": {"3": 7, "4": 23, "5": 4}}, "structure_before_relaxing_made_from_the_r2scan_host": {"lattice_angstrom": [[11.893, 0.335, 0.009], [0.335, 11.0, 0.235], [0.012, 0.231, 12.333]], "positions_angstrom": {"O1": [7.55, 8.55, 1.08], "O2": [6.77, 0.76, 7.57], "O3": [0.49, 6.57, 5.17], "O4": [11.77, 10.83, 11.58], "O5": [7.14, 11.31, 1.65], "O6": [11.79, 1.25, 8.59], "O7": [9.92, 4.62, 5.18], "O8": [5.36, 3.52, 10.26], "O9": [9.12, 1.61, 8.93], "O10": [6.45, 7.18, 3.12], "O11": [2.31, 1.28, 10.06], "O12": [8.0, 2.45, 2.32], "O13": [5.99, 5.73, 5.47], "O14": [1.18, 7.8, 7.3], "O15": [2.62, 2.95, 5.1], "O16": [5.87, 5.89, 0.74], "O17": [2.37, 4.57, 7.22], "O18": [4.67, 8.47, 11.64], "O19": [0.33, 5.23, 8.66], "O20": [9.49, 1.94, 4.45], "O21": [5.15, 10.5, 9.87], "O22": [4.75, 3.03, 7.01], "O23": [12.02, 5.08, 3.08], "O24": [9.6, 10.71, 3.03], "O25": [7.17, 8.66, 9.95], "O26": [8.67, 8.79, 7.75], "O27": [10.53, 3.58, 7.85], "O28": [7.69, 4.19, 4.2], "O29": [2.49, 6.7, 11.8], "O30": [4.27, 6.38, 3.49], "O31": [3.87, 4.59, 1.78], "O32": [3.88, 9.08, 4.12], "O33": [2.95, 2.08, 1.41], "O34": [7.34, 9.42, 3.81], "O35": [8.97, 10.5, 5.77], "O36": [11.97, 7.04, 1.03], "O37": [1.68, 7.37, 3.15], "O38": [3.4, 7.02, 5.8], "O39": [10.39, 8.61, 10.47], "O40": [5.71, 2.93, 1.18], "O41": [11.02, 10.19, 7.47], "O42": [11.5, 9.58, 4.54], "O43": [5.98, 11.1, 5.32], "O44": [7.02, 6.63, 7.92], "O45": [2.05, 9.34, 12.25], "O46": [8.48, 6.97, 4.86], "O47": [4.93, 9.66, 1.68], "O48": [6.75, 1.27, 10.22], "O49": [10.68, 5.1, 12.23], "O50": [0.17, 1.71, 5.9], "O51": [1.97, 10.31, 7.0], "O52": [6.76, 5.85, 10.38], "O53": [2.38, 4.11, 10.01], "O54": [2.14, 0.41, 4.41], "O55": [5.5, 9.28, 7.5], "O56": [9.94, 6.26, 7.27], "O57": [1.45, 4.14, 0.64], "O58": [4.45, 5.66, 8.64], "O59": [4.56, 1.49, 11.74], "O60": [11.83, 10.4, 1.81], "O61": [11.96, 3.03, 10.88], "O62": [12.06, 2.37, 2.12], "O63": [8.02, 4.12, -0.04], "O64": [9.77, 2.14, 0.13], "O65": [2.4, 10.34, 2.27], "O66": [8.94, 10.88, 11.44], "O67": [3.01, 8.86, 9.11], "Te68": [5.48, 11.16, 7.09], "Te69": [7.69, 6.2, 12.4], "Te70": [3.32, 7.79, 0.53], "Te71": [5.19, 7.44, 4.88], "Te72": [11.39, 11.17, 3.56], "Te73": [8.03, 11.14, 4.19], "Te74": [7.47, 2.13, 0.58], "Te75": [11.85, 6.94, 3.16], "Te76": [4.01, 3.16, 0.29], "Te77": [0.59, 5.75, 12.0], "Te78": [1.16, 2.48, 9.3], "Te79": [8.04, 5.36, 5.77], "Te80": [1.28, 10.76, 0.58], "Te81": [9.39, 3.54, 3.5], "Te82": [11.35, 5.13, 6.92], "Te83": [6.1, 4.81, 8.95], "Te84": [4.83, 1.62, 9.88], "Te85": [1.46, 3.27, 2.43], "Te86": [3.81, 4.18, 5.95], "Te87": [10.31, 9.65, 11.97], "Te88": [1.27, 9.33, 8.45], "Te89": [10.04, 9.01, 6.4], "Te90": [10.11, 3.62, 11.16], "Te91": [8.23, 7.83, 2.92], "Te92": [1.81, 8.01, 5.26], "Te93": [4.98, 8.68, 9.41], "Te94": [2.32, 5.6, 8.85], "Te95": [10.45, 1.68, 7.33], "Te96": [3.95, 10.72, 3.24], "Te97": [8.3, 7.42, 9.07], "Te98": [8.28, 11.15, 9.47], "Te99": [6.38, 9.96, 0.51], "Te100": [1.98, 1.24, 6.09], "Te101": [5.51, 5.2, 2.56], "C102": [8.4, 6.03, 1.86]}}, "gap_in_hse06_ev": 3.91, "gap_in_r2scan_ev": 3.09, "levels": [{"charges": "+2/+1", "above_valence_edge_in_hse06_ev": 2.77, "below_conduction_edge_in_hse06_ev": 1.14, "above_valence_edge_in_r2scan_ev": 2.28, "notes_on_hse06": ["Here a carrier lies mainly on the film's atoms beyond the defect's first neighbours at charge +2 and +1, in a trap that the film has anyway or that the defect made."]}, {"charges": "+1/0", "above_valence_edge_in_hse06_ev": 1.52, "below_conduction_edge_in_hse06_ev": 2.39, "notes_on_hse06": ["Here a carrier lies mainly on the film's atoms beyond the defect's first neighbours at charge +1 and 0, in a trap that the film has anyway or that the defect made."]}, {"charges": "0/−1", "above_valence_edge_in_hse06_ev": 2.68, "below_conduction_edge_in_hse06_ev": 1.23, "notes_on_hse06": ["Here a carrier lies mainly on the film's atoms beyond the defect's first neighbours at charge 0 and −1, in a trap that the film has anyway or that the defect made."]}, {"charges": "−1/−2", "above_valence_edge_in_hse06_ev": 1.78, "below_conduction_edge_in_hse06_ev": 2.13, "above_valence_edge_in_r2scan_ev": 1.41, "notes_on_hse06": ["Here a carrier lies mainly on the film's atoms beyond the defect's first neighbours at charge −1 and −2, in a trap that the film has anyway or that the defect made."]}, {"charges": "+2/0", "above_valence_edge_in_hse06_ev": 2.14, "below_conduction_edge_in_hse06_ev": 1.77, "notes_on_hse06": ["Here a carrier lies mainly on the film's atoms beyond the defect's first neighbours at charge +2 and 0, in a trap that the film has anyway or that the defect made."]}, {"charges": "0/−2", "above_valence_edge_in_hse06_ev": 2.23, "below_conduction_edge_in_hse06_ev": 1.68, "notes_on_hse06": ["Here a carrier lies mainly on the film's atoms beyond the defect's first neighbours at charge 0 and −2, in a trap that the film has anyway or that the defect made."]}], "states_in_hse06": [{"charge": "+2", "unpaired_electrons": 0, "carriers": "some trapped elsewhere in the film", "lowest_of_the_charges_tried_at_fermi_levels": "below 2.14 eV", "formation_energy_in_r2scan_ev": -1.58, "correction_included_in_hse06_ev": 0.31, "bonds_of_the_added_C": "O at 1.24, O at 1.29, O at 1.30 Å", "new_bonds_between_anions": ["O28–C102 at 1.29 Å", "O49–C102 at 1.24 Å", "O63–C102 at 1.30 Å"], "shortest_new_or_shortened_unbridged_contacts_between_the_films_cations": ["Te69–Te93 at 2.81 Å"], "trapped_pairs": [{"what": "a pair of electrons", "mainly_on": [{"atom": "Te69", "share": 0.57, "from_the_added_atom_angstrom": 4.1, "bonds": "O at 2.08, O at 2.23, Te at 2.81 Å"}]}], "unpaired_electrons_tried_in_either_method": [0, 2], "starts": {"HSE06": 2, "r²SCAN": 27}, "largest_force_ev_per_angstrom": 0.027, "relaxed_positions_of_atoms_that_moved_over_0.15_angstrom": {"O1": [7.36, 8.57, 1.55], "O2": [7.07, 1.06, 7.38], "O3": [0.74, 7.41, 6.93], "O4": [12.06, 10.52, 11.15], "O5": [6.83, 11.19, 1.17], "O6": [12.5, 1.45, 7.58], "O7": [9.47, 6.04, 5.59], "O8": [5.28, 3.36, 10.45], "O9": [10.06, 1.11, 8.63], "O10": [6.34, 9.19, 3.85], "O11": [2.28, 0.65, 10.41], "O12": [7.52, 2.28, 1.96], "O13": [7.03, 4.84, 4.7], "O14": [2.52, 9.01, 6.36], "O15": [2.23, 3.09, 6.4], "O16": [6.55, 4.72, 2.13], "O17": [2.47, 4.82, 8.15], "O18": [4.6, 7.75, 12.62], "O19": [0.56, 6.24, 9.42], "O20": [8.84, 2.46, 3.99], "O21": [4.53, 9.43, 10.45], "O22": [4.67, 2.94, 7.8], "O23": [11.12, 4.53, 3.07], "O24": [10.07, 11.51, 2.47], "O25": [6.75, 9.99, 9.58], "O26": [10.28, 7.6, 8.64], "O27": [11.62, 4.06, 8.45], "O28": [9.89, 5.85, 0.97], "O29": [1.95, 7.08, 12.39], "O30": [5.25, 6.83, 3.41], "O31": [3.82, 4.93, 1.98], "O32": [4.18, 10.29, 4.69], "O33": [2.6, 2.27, 1.76], "O34": [8.98, 8.9, 3.84], "O35": [9.66, 11.11, 5.12], "O36": [12.04, 7.1, 2.09], "O37": [0.51, 5.81, 4.69], "O38": [3.04, 6.19, 5.8], "O39": [11.09, 8.22, 11.88], "O40": [4.94, 2.62, 0.88], "O41": [11.32, 10.43, 6.83], "O42": [11.45, 8.77, 4.55], "O43": [6.6, 12.37, 4.92], "O44": [7.59, 7.66, 8.55], "O45": [2.55, 9.66, 12.29], "O46": [7.1, 7.47, 5.53], "O47": [4.58, 9.64, 1.7], "O48": [7.85, 1.22, 9.89], "O49": [10.05, 5.06, 11.34], "O50": [0.39, 1.29, 5.1], "O51": [3.26, 10.3, 8.36], "O52": [7.1, 5.43, 10.01], "O53": [1.65, 4.11, 10.55], "O54": [2.95, 1.73, 4.25], "O55": [6.19, 9.9, 6.49], "O56": [9.43, 5.33, 8.6], "O57": [1.28, 4.25, 1.33], "O58": [5.11, 5.36, 8.16], "O59": [4.87, 0.74, 11.42], "O60": [12.12, 10.39, 1.38], "O61": [11.78, 2.32, 10.44], "O62": [11.83, 2.12, 2.12], "O63": [8.78, 3.95, 0.58], "O64": [9.8, 0.91, -0.69], "O65": [2.29, 10.75, 2.76], "O66": [9.36, 9.74, 10.48], "O67": [2.9, 7.57, 8.79], "Te68": [5.93, 11.86, 6.52], "Te69": [5.87, 6.47, 11.31], "Te70": [3.05, 8.05, 1.16], "Te71": [5.2, 8.78, 5.3], "Te72": [11.91, 11.3, 3.02], "Te73": [8.47, 11.83, 3.54], "Te74": [6.15, 1.76, -0.26], "Te75": [10.96, 6.39, 3.54], "Te76": [3.25, 3.69, 0.68], "Te77": [0.08, 6.4, 12.57], "Te78": [1.14, 2.8, 9.25], "Te79": [7.75, 5.8, 6.16], "Te80": [1.4, 10.93, -0.12], "Te81": [8.31, 3.88, 2.6], "Te82": [11.23, 6.04, 7.93], "Te83": [6.14, 3.89, 8.89], "Te84": [3.91, 0.18, 9.58], "Te85": [0.95, 3.21, 2.88], "Te86": [3.79, 4.42, 6.81], "Te87": [10.36, 10.09, 12.05], "Te88": [1.81, 8.97, 8.11], "Te89": [10.0, 9.3, 5.59], "Te90": [9.77, 2.25, 10.16], "Te91": [7.53, 7.8, 3.31], "Te92": [1.7, 7.41, 5.29], "Te93": [5.75, 8.33, 9.21], "Te94": [2.39, 5.87, 9.77], "Te95": [10.86, 1.3, 6.65], "Te96": [3.94, 11.5, 3.14], "Te97": [8.83, 6.77, 9.71], "Te98": [8.45, 10.75, 8.98], "Te99": [6.04, 9.56, 0.52], "Te100": [2.09, 1.26, 5.97], "Te101": [5.21, 4.99, 3.44], "C102": [9.58, 4.89, 0.17]}}, {"charge": "+1", "unpaired_electrons": 1, "carriers": "some trapped elsewhere in the film", "formation_energy_in_r2scan_ev": 0.7, "correction_included_in_hse06_ev": 0.07, "bonds_of_the_added_C": "O at 1.25, O at 1.29, O at 1.29 Å", "new_bonds_between_anions": ["O28–C102 at 1.29 Å", "O49–C102 at 1.25 Å", "O63–C102 at 1.29 Å"], "shortest_new_or_shortened_unbridged_contacts_between_the_films_cations": ["Te69–Te93 at 3.16 Å"], "atoms_with_most_spin": [{"atom": "Te69", "spin": 0.45, "from_the_added_atom_angstrom": 4.0, "bonds": "O at 2.14, O at 2.25, Te at 3.16 Å"}, {"atom": "Te93", "spin": 0.24, "from_the_added_atom_angstrom": 5.9, "bonds": "O at 2.01, O at 2.08, O at 2.17, Te at 3.16 Å"}], "other_minima": [{"uncorrected_energy_over_this_in_hse06_ev": 0.14, "unpaired_electrons": 1}], "unpaired_electrons_tried_in_either_method": [1, 3], "starts": {"HSE06": 2, "r²SCAN": 32}, "largest_force_ev_per_angstrom": 0.031, "relaxed_positions_of_atoms_that_moved_over_0.15_angstrom": {"O1": [7.22, 8.41, 1.57], "O2": [7.27, 1.13, 7.26], "O3": [0.67, 7.42, 6.97], "O4": [12.03, 10.53, 11.15], "O5": [6.89, 11.03, 1.05], "O6": [12.48, 1.47, 7.58], "O7": [9.41, 6.23, 5.72], "O8": [5.22, 3.19, 10.4], "O9": [10.09, 1.14, 8.65], "O10": [6.07, 9.0, 3.8], "O11": [2.27, 0.69, 10.44], "O12": [7.83, 2.1, 1.69], "O13": [7.13, 4.85, 4.74], "O14": [2.38, 9.08, 6.36], "O15": [2.12, 3.16, 6.41], "O16": [6.55, 4.3, 2.27], "O17": [2.43, 4.86, 8.2], "O18": [4.52, 7.67, 12.71], "O19": [0.55, 6.26, 9.49], "O20": [8.76, 2.39, 3.92], "O21": [4.52, 9.43, 10.37], "O22": [4.58, 2.92, 7.74], "O23": [11.14, 4.49, 3.09], "O24": [10.12, 11.32, 2.49], "O25": [6.72, 10.08, 9.35], "O26": [10.26, 7.56, 8.8], "O27": [11.57, 4.09, 8.6], "O28": [9.85, 5.85, 0.99], "O29": [1.89, 7.1, 12.44], "O30": [5.34, 6.58, 3.36], "O31": [3.86, 4.6, 2.22], "O32": [4.29, 10.42, 4.93], "O33": [2.6, 2.09, 1.77], "O34": [8.72, 8.89, 3.91], "O35": [9.59, 11.07, 5.07], "O36": [12.0, 7.08, 2.14], "O37": [0.47, 5.8, 4.74], "O38": [3.01, 6.3, 5.81], "O39": [11.06, 8.22, 11.93], "O40": [4.97, 2.39, 0.9], "O41": [11.27, 10.43, 6.82], "O42": [11.24, 8.64, 4.53], "O43": [6.56, 12.49, 4.87], "O44": [7.61, 7.53, 8.32], "O45": [2.53, 9.65, 12.23], "O46": [6.94, 7.42, 5.55], "O47": [4.52, 9.64, 1.59], "O48": [7.86, 1.25, 9.84], "O49": [10.0, 5.28, 11.27], "O50": [0.41, 1.26, 5.11], "O51": [3.13, 10.34, 8.37], "O52": [6.99, 5.28, 10.03], "O53": [1.7, 4.13, 10.63], "O54": [2.99, 1.8, 4.32], "O55": [6.52, 9.96, 6.32], "O56": [9.35, 5.31, 8.59], "O57": [1.32, 4.14, 1.35], "O58": [5.05, 5.32, 8.18], "O59": [4.89, 0.62, 11.35], "O60": [12.22, 10.33, 1.43], "O61": [11.78, 2.33, 10.52], "O62": [11.82, 2.04, 2.2], "O63": [8.64, 4.08, 0.38], "O64": [9.77, 0.91, -0.69], "O65": [2.32, 10.67, 3.0], "O66": [9.29, 9.76, 10.52], "O67": [2.84, 7.6, 8.78], "Te68": [6.05, 11.87, 6.49], "Te69": [5.7, 6.2, 11.47], "Te70": [3.01, 8.11, 1.2], "Te71": [5.23, 8.83, 5.49], "Te72": [11.98, 11.2, 3.08], "Te73": [8.5, 11.72, 3.45], "Te74": [6.18, 1.63, -0.33], "Te75": [10.93, 6.37, 3.59], "Te76": [3.34, 3.54, 0.76], "Te77": [0.06, 6.4, 12.61], "Te78": [1.14, 2.85, 9.34], "Te79": [7.71, 5.83, 6.27], "Te80": [1.38, 10.94, -0.14], "Te81": [8.39, 3.72, 2.46], "Te82": [11.2, 6.05, 8.02], "Te83": [6.1, 3.85, 8.9], "Te84": [3.87, 0.18, 9.53], "Te85": [0.95, 3.17, 2.91], "Te86": [3.73, 4.43, 6.85], "Te87": [10.33, 10.09, 12.05], "Te88": [1.7, 8.98, 8.12], "Te89": [9.8, 9.24, 5.55], "Te90": [9.77, 2.27, 10.17], "Te91": [7.34, 7.65, 3.32], "Te92": [1.63, 7.45, 5.32], "Te93": [5.76, 8.32, 9.13], "Te94": [2.4, 5.93, 9.81], "Te95": [10.85, 1.28, 6.64], "Te96": [3.95, 11.52, 3.27], "Te97": [8.69, 6.74, 9.68], "Te98": [8.47, 10.79, 8.92], "Te99": [5.99, 9.42, 0.44], "Te101": [5.32, 4.76, 3.63], "C102": [9.49, 5.01, 0.09]}}, {"charge": "0", "unpaired_electrons": 0, "carriers": "some trapped elsewhere in the film", "lowest_of_the_charges_tried_at_fermi_levels": "above 2.14 eV and below 2.23 eV", "bonds_of_the_added_C": "O at 1.24, O at 1.28, O at 1.31 Å", "new_bonds_between_anions": ["O28–C102 at 1.31 Å", "O49–C102 at 1.24 Å", "O63–C102 at 1.28 Å"], "shortest_new_or_shortened_unbridged_contacts_between_the_films_cations": ["Te69–Te93 at 2.78 Å"], "trapped_pairs": [{"what": "a pair of electrons", "mainly_on": [{"atom": "Te69", "share": 0.53, "from_the_added_atom_angstrom": 3.7, "bonds": "O at 2.15, O at 2.18, Te at 2.79 Å"}]}, {"what": "a pair of electrons", "mainly_on": [{"atom": "Te79", "share": 0.36, "from_the_added_atom_angstrom": 5.7, "bonds": "O at 1.92, O at 2.13, O at 2.15, Te at 3.14 Å"}, {"atom": "Te81", "share": 0.11, "from_the_added_atom_angstrom": 3.1, "bonds": "O at 1.88, O at 1.95, O at 1.97, O at 2.44, Te at 3.14 Å"}]}], "unpaired_electrons_tried_in_either_method": [0, 2], "starts": {"HSE06": 2, "r²SCAN": 53}, "largest_force_ev_per_angstrom": 0.036, "relaxed_positions_of_atoms_that_moved_over_0.15_angstrom": {"O1": [7.58, 9.14, 1.41], "O2": [7.04, 1.02, 7.47], "O3": [0.33, 7.25, 6.56], "O4": [11.88, 10.42, 11.43], "O5": [6.67, 11.69, 0.93], "O6": [12.53, 1.0, 7.82], "O7": [9.9, 6.04, 5.87], "O8": [5.53, 3.28, 10.58], "O9": [10.06, 0.93, 8.96], "O10": [6.58, 9.25, 3.9], "O11": [1.85, 0.05, 10.33], "O12": [7.55, 2.52, 1.98], "O13": [5.7, 5.28, 5.65], "O14": [2.26, 8.89, 6.42], "O15": [2.36, 2.66, 6.74], "O16": [6.2, 4.54, 3.12], "O17": [2.27, 4.67, 8.21], "O18": [4.55, 7.8, 12.62], "O19": [0.55, 6.54, 9.48], "O20": [8.34, 2.61, 4.32], "O21": [4.41, 9.29, 10.48], "O22": [4.78, 2.78, 7.92], "O23": [11.08, 4.35, 3.02], "O24": [10.22, 11.88, 3.09], "O25": [6.57, 10.02, 9.62], "O26": [10.12, 7.61, 8.25], "O27": [11.41, 3.34, 8.32], "O28": [9.69, 5.93, 1.08], "O29": [1.81, 6.73, 12.27], "O30": [5.05, 7.08, 3.58], "O31": [3.65, 5.37, 1.67], "O32": [4.23, 9.91, 4.67], "O33": [2.95, 2.59, 1.98], "O34": [9.25, 8.97, 3.61], "O35": [9.12, 11.1, 5.43], "O36": [11.91, 6.93, 1.95], "O37": [0.65, 5.75, 4.4], "O38": [3.05, 6.33, 5.52], "O39": [10.9, 8.08, 11.87], "O40": [5.18, 3.23, 0.9], "O41": [11.02, 10.5, 7.02], "O43": [6.53, 12.15, 4.96], "O44": [7.52, 7.74, 8.57], "O45": [2.32, 9.25, 12.5], "O46": [7.44, 7.37, 5.28], "O47": [4.83, 9.75, 1.89], "O48": [7.75, 1.2, 9.98], "O49": [9.53, 4.91, 11.6], "O50": [0.25, 1.41, 5.44], "O51": [3.31, 10.15, 8.34], "O52": [7.1, 5.51, 9.98], "O53": [1.16, 4.18, 10.5], "O54": [2.69, 1.42, 4.29], "O55": [6.38, 9.76, 6.52], "O56": [9.37, 5.27, 8.51], "O57": [1.24, 4.17, 1.24], "O58": [4.9, 5.17, 8.45], "O59": [4.11, 0.45, 11.72], "O60": [11.96, 10.38, 1.66], "O61": [11.65, 2.23, 10.76], "O62": [12.15, 2.06, 2.04], "O63": [7.85, 4.76, 0.75], "O64": [9.56, 0.81, -0.43], "O65": [2.44, 10.57, 2.62], "O66": [9.17, 9.69, 10.69], "O67": [2.94, 7.44, 8.69], "Te68": [5.94, 11.62, 6.62], "Te69": [5.83, 6.59, 11.39], "Te70": [2.92, 7.45, 1.17], "Te71": [5.5, 8.48, 5.26], "Te72": [12.06, 11.35, 3.28], "Te73": [8.4, 11.84, 3.8], "Te74": [6.7, 2.5, 0.16], "Te75": [10.95, 6.16, 3.45], "Te76": [3.27, 3.87, 0.63], "Te77": [-0.22, 6.19, 12.47], "Te78": [0.95, 2.61, 9.44], "Te79": [7.8, 5.57, 5.85], "Te80": [1.4, 10.63, 0.12], "Te81": [8.03, 4.09, 3.09], "Te82": [11.0, 6.11, 7.48], "Te83": [6.24, 3.9, 8.99], "Te84": [3.65, 0.09, 9.83], "Te85": [1.14, 3.16, 2.84], "Te86": [3.74, 4.15, 7.11], "Te87": [10.2, 9.98, 12.25], "Te88": [1.86, 8.92, 8.26], "Te89": [10.08, 9.44, 5.67], "Te90": [9.68, 2.14, 10.39], "Te91": [7.76, 8.1, 2.94], "Te92": [1.62, 7.47, 5.16], "Te93": [5.64, 8.31, 9.2], "Te94": [2.2, 5.83, 9.8], "Te95": [10.87, 1.43, 7.08], "Te96": [4.06, 11.19, 3.22], "Te97": [8.79, 6.74, 9.56], "Te98": [8.34, 10.7, 9.12], "Te99": [5.84, 10.03, 0.37], "Te100": [2.01, 0.96, 6.04], "Te101": [4.67, 5.33, 4.06], "C102": [9.02, 5.09, 0.33]}}, {"charge": "−1", "unpaired_electrons": 1, "carriers": "some trapped elsewhere in the film", "formation_energy_in_r2scan_ev": 3.83, "correction_included_in_hse06_ev": 0.01, "bonds_of_the_added_C": "O at 1.25, O at 1.27, O at 1.32 Å", "new_bonds_between_anions": ["O28–C102 at 1.32 Å", "O49–C102 at 1.24 Å", "O63–C102 at 1.27 Å"], "shortest_new_or_shortened_unbridged_contacts_between_the_films_cations": ["Te69–Te93 at 2.79 Å", "Te79–Te81 at 2.95 Å"], "atoms_with_most_spin": [{"atom": "Te81", "spin": 0.43, "from_the_added_atom_angstrom": 3.5, "bonds": "O at 2.06, O at 2.07, O at 2.08, Te at 2.95 Å"}, {"atom": "O16", "spin": 0.13, "from_the_added_atom_angstrom": 3.8, "bonds": "Te at 1.89, Te at 2.06 Å"}, {"atom": "O20", "spin": 0.12, "from_the_added_atom_angstrom": 4.7, "bonds": "Te at 1.89, Te at 2.07 Å"}], "trapped_pairs": [{"what": "a pair of electrons", "mainly_on": [{"atom": "Te69", "share": 0.58, "from_the_added_atom_angstrom": 3.7, "bonds": "O at 2.13, O at 2.18, Te at 2.79 Å"}]}], "unpaired_electrons_tried_in_either_method": [1], "starts": {"HSE06": 2, "r²SCAN": 48}, "largest_force_ev_per_angstrom": 0.026, "relaxed_positions_of_atoms_that_moved_over_0.15_angstrom": {"O1": [7.59, 9.29, 1.45], "O2": [7.12, 1.07, 7.5], "O3": [0.08, 7.28, 6.49], "O4": [11.86, 10.43, 11.42], "O5": [6.56, 11.84, 1.06], "O6": [12.5, 0.99, 7.84], "O7": [9.71, 6.02, 5.98], "O8": [5.47, 3.41, 10.67], "O9": [9.99, 0.92, 8.94], "O10": [6.55, 9.27, 3.93], "O11": [1.83, 0.07, 10.3], "O12": [7.45, 2.61, 2.16], "O13": [5.58, 5.34, 5.65], "O14": [2.22, 8.76, 6.45], "O15": [2.4, 2.55, 6.92], "O16": [6.25, 5.28, 3.01], "O17": [2.29, 4.64, 8.27], "O18": [4.49, 7.83, 12.7], "O19": [0.57, 6.6, 9.38], "O20": [8.79, 2.45, 4.33], "O21": [4.38, 9.34, 10.51], "O22": [4.82, 2.81, 8.01], "O23": [11.03, 4.3, 2.85], "O24": [10.19, 11.61, 2.89], "O25": [6.52, 10.09, 9.61], "O26": [10.07, 7.61, 8.33], "O27": [11.38, 3.33, 8.25], "O28": [9.6, 5.95, 1.03], "O29": [1.71, 6.82, 12.27], "O30": [4.63, 7.29, 3.76], "O31": [3.5, 5.43, 1.71], "O32": [4.28, 10.08, 4.78], "O33": [2.91, 2.59, 1.93], "O34": [9.26, 8.73, 3.6], "O35": [9.17, 10.98, 5.39], "O36": [11.81, 6.91, 1.96], "O37": [0.44, 5.68, 4.41], "O38": [2.76, 6.08, 5.74], "O39": [10.86, 8.1, 11.86], "O40": [5.19, 3.44, 1.04], "O41": [11.09, 10.45, 6.99], "O43": [6.64, 12.32, 5.02], "O44": [7.51, 7.8, 8.67], "O45": [2.37, 9.33, 12.48], "O46": [7.32, 7.37, 5.32], "O47": [4.8, 9.87, 1.92], "O48": [7.72, 1.18, 10.03], "O49": [9.55, 4.68, 11.74], "O50": [0.25, 1.47, 5.45], "O51": [3.33, 10.15, 8.31], "O52": [7.08, 5.59, 10.08], "O53": [1.03, 4.23, 10.46], "O54": [2.78, 1.56, 4.39], "O55": [6.45, 9.85, 6.52], "O56": [9.32, 5.29, 8.61], "O57": [1.19, 4.15, 1.14], "O58": [4.91, 5.22, 8.44], "O59": [4.08, 0.56, 11.71], "O60": [12.08, 10.29, 1.67], "O61": [11.6, 2.23, 10.72], "O62": [12.09, 2.02, 1.98], "O63": [7.76, 4.77, 0.73], "O64": [9.55, 0.82, -0.42], "O65": [2.45, 10.67, 2.75], "O66": [9.13, 9.7, 10.73], "O67": [2.99, 7.46, 8.78], "Te68": [6.01, 11.7, 6.64], "Te69": [5.79, 6.67, 11.48], "Te70": [2.82, 7.52, 1.18], "Te71": [5.46, 8.58, 5.33], "Te72": [12.05, 11.3, 3.26], "Te73": [8.48, 11.84, 3.81], "Te74": [6.74, 2.67, 0.36], "Te75": [10.79, 6.08, 3.38], "Te76": [3.28, 3.91, 0.63], "Te77": [-0.29, 6.19, 12.46], "Te78": [0.89, 2.63, 9.41], "Te79": [7.63, 5.64, 6.05], "Te80": [1.37, 10.67, 0.08], "Te81": [7.87, 4.13, 3.53], "Te82": [10.9, 6.12, 7.52], "Te83": [6.21, 3.94, 9.09], "Te84": [3.65, 0.14, 9.84], "Te85": [1.03, 3.16, 2.74], "Te86": [3.75, 4.15, 7.13], "Te87": [10.18, 9.99, 12.27], "Te88": [1.89, 8.92, 8.3], "Te89": [10.15, 9.35, 5.67], "Te90": [9.61, 2.14, 10.39], "Te91": [7.68, 8.12, 2.89], "Te92": [1.51, 7.33, 5.2], "Te93": [5.61, 8.35, 9.26], "Te94": [2.16, 5.83, 9.82], "Te95": [10.85, 1.4, 7.06], "Te96": [4.08, 11.32, 3.28], "Te97": [8.76, 6.77, 9.66], "Te98": [8.32, 10.71, 9.13], "Te99": [5.84, 10.19, 0.43], "Te100": [2.0, 0.96, 6.04], "Te101": [4.64, 5.44, 3.99], "C102": [8.96, 5.01, 0.36]}}, {"charge": "−2", "unpaired_electrons": 0, "carriers": "some trapped elsewhere in the film", "lowest_of_the_charges_tried_at_fermi_levels": "above 2.23 eV", "formation_energy_in_r2scan_ev": 5.24, "correction_included_in_hse06_ev": 0.07, "bonds_of_the_added_C": "O at 1.24, O at 1.28, O at 1.32 Å", "new_bonds_between_anions": ["O28–C102 at 1.32 Å", "O49–C102 at 1.24 Å", "O63–C102 at 1.28 Å"], "shortest_new_or_shortened_unbridged_contacts_between_the_films_cations": ["Te69–Te93 at 2.79 Å", "Te79–Te81 at 2.82 Å"], "trapped_pairs": [{"what": "a pair of electrons", "mainly_on": [{"atom": "Te69", "share": 0.56, "from_the_added_atom_angstrom": 3.7, "bonds": "O at 2.15, O at 2.16, Te at 2.79 Å"}]}, {"what": "a pair of electrons", "mainly_on": [{"atom": "Te81", "share": 0.53, "from_the_added_atom_angstrom": 3.5, "bonds": "O at 2.06, O at 2.36, O at 2.45, Te at 2.82 Å"}]}], "unpaired_electrons_tried_in_either_method": [0], "starts": {"HSE06": 1, "r²SCAN": 32}, "largest_force_ev_per_angstrom": 0.045, "relaxed_positions_of_atoms_that_moved_over_0.15_angstrom": {"O1": [7.52, 9.14, 1.41], "O2": [7.15, 1.04, 7.48], "O3": [0.05, 7.26, 6.43], "O4": [11.86, 10.38, 11.36], "O5": [6.56, 11.78, 1.1], "O6": [12.53, 1.09, 7.81], "O7": [9.7, 6.01, 5.89], "O8": [5.39, 3.44, 10.6], "O9": [10.03, 0.87, 8.91], "O10": [6.35, 9.11, 3.74], "O11": [1.84, 0.04, 10.24], "O12": [7.86, 2.47, 1.92], "O13": [5.55, 5.67, 5.63], "O14": [2.29, 8.59, 6.37], "O15": [2.48, 2.54, 6.85], "O16": [6.3, 6.12, 3.01], "O17": [2.42, 4.55, 8.29], "O18": [4.48, 7.84, 12.63], "O19": [0.66, 6.56, 9.29], "O20": [8.74, 2.7, 4.34], "O21": [4.38, 9.31, 10.44], "O22": [4.92, 2.81, 7.89], "O23": [11.03, 4.26, 2.69], "O24": [10.23, 11.8, 2.84], "O25": [6.52, 10.06, 9.53], "O26": [10.1, 7.58, 8.29], "O27": [11.39, 3.41, 8.31], "O28": [9.57, 5.89, 0.94], "O29": [1.7, 6.82, 12.21], "O30": [4.14, 7.4, 3.93], "O31": [3.59, 5.43, 1.65], "O32": [4.27, 10.15, 4.81], "O33": [2.99, 2.59, 1.93], "O34": [9.06, 9.31, 3.71], "O35": [9.46, 11.3, 5.39], "O36": [11.79, 6.86, 1.91], "O37": [0.32, 5.55, 4.38], "O38": [2.57, 5.84, 5.78], "O39": [10.88, 8.05, 11.81], "O40": [5.35, 3.41, 1.13], "O41": [11.23, 10.49, 6.93], "O42": [11.55, 9.49, 4.37], "O43": [6.46, 12.54, 5.12], "O44": [7.54, 7.78, 8.63], "O45": [2.36, 9.34, 12.44], "O46": [7.45, 7.49, 5.34], "O47": [4.7, 9.88, 1.83], "O48": [7.74, 1.14, 10.0], "O49": [9.58, 4.5, 11.77], "O50": [0.24, 1.51, 5.42], "O51": [3.34, 10.09, 8.22], "O52": [7.11, 5.59, 10.07], "O53": [1.1, 4.22, 10.46], "O54": [2.72, 1.56, 4.32], "O55": [6.55, 9.93, 6.32], "O56": [9.28, 5.27, 8.52], "O57": [1.29, 4.14, 1.06], "O58": [4.99, 5.23, 8.35], "O59": [4.13, 0.56, 11.6], "O60": [12.06, 10.34, 1.62], "O61": [11.64, 2.19, 10.7], "O62": [12.2, 2.01, 1.9], "O63": [7.73, 4.71, 0.63], "O64": [9.58, 0.76, -0.48], "O65": [2.43, 10.64, 2.75], "O66": [9.13, 9.65, 10.68], "O67": [3.08, 7.41, 8.74], "Te68": [5.96, 11.74, 6.67], "Te69": [5.85, 6.66, 11.45], "Te70": [2.83, 7.53, 1.12], "Te71": [5.42, 8.64, 5.31], "Te72": [12.08, 11.34, 3.21], "Te73": [8.58, 12.06, 3.77], "Te74": [6.87, 2.58, 0.35], "Te75": [10.71, 5.99, 3.3], "Te76": [3.45, 3.87, 0.63], "Te77": [-0.25, 6.14, 12.42], "Te78": [0.93, 2.63, 9.39], "Te79": [7.61, 5.72, 5.97], "Te80": [1.35, 10.68, 0.01], "Te81": [7.72, 4.3, 3.54], "Te82": [10.9, 6.1, 7.41], "Te83": [6.23, 3.92, 9.06], "Te84": [3.66, 0.11, 9.77], "Te85": [1.07, 3.2, 2.67], "Te86": [3.81, 4.17, 7.04], "Te87": [10.18, 9.94, 12.21], "Te88": [1.94, 8.81, 8.2], "Te89": [10.12, 9.51, 5.56], "Te90": [9.65, 2.1, 10.34], "Te91": [7.8, 8.14, 2.96], "Te92": [1.48, 7.17, 5.15], "Te93": [5.62, 8.31, 9.21], "Te94": [2.23, 5.78, 9.8], "Te95": [10.86, 1.4, 7.0], "Te96": [4.05, 11.33, 3.26], "Te97": [8.79, 6.74, 9.6], "Te98": [8.32, 10.7, 9.06], "Te99": [5.84, 10.16, 0.41], "Te100": [1.98, 0.96, 6.01], "Te101": [4.73, 5.63, 3.88], "C102": [8.96, 4.91, 0.32]}}]}